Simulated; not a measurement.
{"formula": "Ni2ZnSi2", "space_group": "P-3m1", "property": "plasma frequency and Fermi velocity", "method": {"name": "r²SCAN", "program": "The DFT code and BoltzTraP2 26.3.1", "known_error": "In our tests on 28 metals, its plasma frequencies missed the measured ones by 13% in the median and were mostly too high, most of all in the magnets Fe and FeSn, at 1.7 and 2.6 times the measured."}, "notes": ["BoltzTraP2 interpolated the bands from 394 irreducible k-points. The sums over the Fermi surface are at 300 K, without spin–orbit coupling. The plasma frequency is Drude's, unscreened. All electrons are taken to have one mean free path λ, which isn't calculated. Correlations that make electrons heavier are left out."], "structure": {"cell": {"a": 3.966, "c": 4.574}, "sites": [["Ni", "2d", "1/3", "2/3", 0.1652], ["Zn", "1a", 0, 0, 0], ["Si", "2d", "1/3", "2/3", 0.6542]], "relaxed_in": "r²SCAN", "starting_structure": "a calculated one from the Alexandria database"}, "values": {"plasma_frequency_eV": 5.13, "rms_fermi_velocity_1e5_m_per_s": 7.45, "resistivity_times_mean_free_path_1e-16_ohm_m2": 14.2, "lowest_plasma_frequency_eV": 5.13, "highest_plasma_frequency_eV": 5.14, "resistivity_times_mean_free_path_along_best_axis_1e-16_ohm_m2": 13.9, "resistivity_times_mean_free_path_along_worst_axis_1e-16_ohm_m2": 14.4}, "ground_state": {"method": "r²SCAN", "program": "dft", "energy_above_hull_meV_per_atom": 17, "magnetic_order": "none"}, "notes_on_the_results": {"notes": ["The plasma frequency is 5.13 eV in the ab plane and 5.14 along c, with a root mean square of 5.13. On their own k-mesh, these sums have 0.23 states per eV and atom at the Fermi level.", "The resistivity times λ is 14.4 × 10⁻¹⁶ Ω m² in the ab plane and 13.9 along c, with a harmonic mean of 14.2."]}, "run_times": {"this_property": ["r²SCAN single point with band energies, 3 runs (5 atoms, 900 k-points): from 9 s (bands at 131 k-points) to 12 s (bands at 320 k-points) on 4 vCPUs (AMD EPYC), summing to 33 s.", "BoltzTraP2, band interpolation and Boltzmann transport, 2 runs (5 atoms, 4 bands): 9 s (131 irreducible k-points) and 9 s (394 irreducible k-points) on 4 vCPUs (AMD EPYC).", "Together these used 3.4 vCPU-minutes."]}}